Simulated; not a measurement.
{"formula": "Gd4Zr3O12", "space_group": "P-1", "property": "band gap and magnetic moments under pressure", "method": {"name": "r²SCAN, from cells of slightly less and more volume with the shape and atoms relaxed, at 0 K", "program": "dft", "known_error": "In our tests of r²SCAN on nine mostly stiff crystals without moments, the gap's dE/d ln V was on average 1.0 eV from the measured one and its dE/dP 7 meV per GPa, though a soft crystal's error per GPa can be many times that, and those tests say nothing of a magnet's slopes."}, "notes": ["The remaining notes are on the crystal's structure and ground state.", "The gap in r²SCAN is typically 20 to 30% too narrow, by our tests.", "r²SCAN can choose the wrong magnetic order, or give one to a crystal that really has none."], "caution": "Some of these results are doubtful; see the notes after them.", "values": {"gap_slope_with_pressure_meV_per_GPa": 2.0, "gap_slope_with_log_volume_eV": -0.33, "least_direct_gap_slope_with_log_volume_eV": -0.49, "log_moment_slope_with_log_volume": 0.02, "hydrostatic_bulk_modulus_GPa": 165}, "structure": {"cell": {"a": 6.37, "b": 6.435, "c": 6.637, "alpha": 99.89, "beta": 98.14, "gamma": 99.84}, "sites": [["Gd", "2i", 0.3005, 0.1345, 0.6091], ["Gd", "2i", 0.3849, 0.6997, 0.8665], ["Zr", "1a", 0, 0, 0], ["Zr", "2i", 0.1525, 0.601, 0.3321], ["O", "2i", 0.0153, 0.6805, 0.8766], ["O", "2i", 0.0785, 0.9069, 0.2991], ["O", "2i", 0.1688, 0.4316, 0.5743], ["O", "2i", 0.312, 0.0637, 0.9406], ["O", "2i", 0.4077, 0.8094, 0.5629], ["O", "2i", 0.4126, 0.5841, 0.1814]], "relaxed_in": "r²SCAN", "starting_structure": "a guess, made by putting other elements into another crystal's structure, and relaxing or resizing it with learned potentials"}, "ground_state": {"method": "r²SCAN", "program": "dft", "energy_above_hull_meV_per_atom": 0, "band_gap_eV": 4.46, "magnetic_order": "antiferromagnetic", "kind_of_order_is_decided_in_this_method": false}, "notes_on_the_results": {"notes": ["With 2% less and more volume (steps of 0.02 in ln V), and the shape and atoms relaxed, in the same magnetic order, the pressure changes by +3.42 and −3.17 GPa, which is a bulk modulus of 165 GPa. Each 1% of volume changes a by 0.27%, b by 0.29% and c by 0.44%, and the angles too.", "The r²SCAN gap changes by +3 meV when squeezed and by −10 meV when stretched, so dE/d ln V is −0.33 eV and dE/dP is 2.0 meV per GPa. The two sides differ, so that slope is rough.", "The least direct gap changes by +6 meV when squeezed and by −13 meV when stretched, so its dE/d ln V is −0.49 eV and its dE/dP is 3.0 meV per GPa. The two sides differ, so that slope is rough.", "The integral of the spin density's size, which is 1.48 μB per atom, changes by −0.04% when squeezed and by +0.04% when stretched, so d ln m/d ln V is 0.02.", "A slope of under 1 eV in the volume is within the method's error, so even its sign is unsure.", "The remaining notes are on the crystal's structure and ground state.", "Learned potentials relaxed some other structures of this formula and put them higher, and DFT didn't calculate them, so one may still be lower.", "The magnetic order is undecided, since the lowest states are too close to rank with confidence."]}, "run_times": {"this_property": ["r²SCAN relaxation in a fixed cell, 9 runs (38 atoms, 96 k-points, spin-polarised): from 2.0 min (3 steps) to 3.7 min (5 steps) on 16 vCPUs (AMD EPYC), summing to 28 min.", "r²SCAN single point with band energies, 3 runs (38 atoms, 96 k-points, bands at 60 k-points, spin-polarised): 72 s to 2.0 min each on 16 vCPUs (AMD EPYC), summing to 4.5 min.", "Together these used 8.7 vCPU-hours."]}}